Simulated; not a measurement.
{"formula": "LiCaSi2", "space_group": "Pnma", "property": "Bader charges", "method": {"name": "r²SCAN, with Bader's analysis of the density", "program": "our DFT code", "known_error": "In our tests on over 100 crystals, our DFT code's and VASP's mean charges of an element differed by 0.01 e in the median, and by about 0.3 e at most, in perchlorates, where our DFT code's match a calculation with all the electrons."}, "notes": ["Sites are numbered by element in the order of the structure's list, and are given only where an element's atoms differ by 0.05 e or more.", "A Bader charge is not an oxidation state: in a salt it's usually smaller, and in an alloy it also counts how the atoms share the space.", "Our own script averages the atoms' charges, and gives any maximum of the density on a bond between two like atoms of a non-metal or metalloid to those atoms.", "Electrons between the atoms, as in an electride, count as an atom's unless the density has a maximum there."], "structure": {"cell": {"a": 7.953, "b": 3.802, "c": 10.638}, "sites": [["Li", "4c", 0.0011, 0.25, 0.1119], ["Ca", "4c", 0.3671, 0.25, 0.8641], ["Si", "4c", 0.2688, 0.25, 0.5685], ["Si", "4c", 0.3328, 0.25, 0.1734]], "relaxed_in": "r²SCAN", "starting_structure": "a measured one from the Crystallography Open Database"}, "values": {"mean_charges_e": {"Li": 0.85, "Ca": 1.38, "Si": -1.12}, "charges_of_unlike_sites_e": {"Si1": -1.17, "Si2": -1.06}, "mean_basin_volumes_Å3": {"Li": 3.7, "Ca": 14.6, "Si": 31.0}}, "ground_state": {"method": "r²SCAN", "program": "our DFT code", "energy_above_hull_meV_per_atom": 0, "magnetic_order": "none"}, "run_times": {"this_property": ["Our DFT code, r²SCAN single point with Bader charges (16 atoms, 300 k-points): 11 s on 16 vCPUs (AMD EPYC)."]}}